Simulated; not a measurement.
{"material": "amorphous Ti₀.₇Ga₀.₃O₁.₈₅ on monolayer MoTe₂", "family": "amorphous insulators on monolayer channels", "design": {"channel": "MoTe2", "host": "Ti", "guest": "Ga", "share": 0.3, "nitrogen": 0}, "what": "one periodic stack of amorphous Ti₀.₇Ga₀.₃O₁.₈₅ and monolayer MoTe₂, with two interfaces", "formula": "Ga16Mo12Ti37H8O102Te24", "method": "A stack is periodic, with one perfect trigonal prismatic sheet of 12 formula units between the two faces of a film of the insulator. The film was melted and quenched alone by the learned potential PET-MAD, with every mass set to 25 u, and four hydrogens on each face, which extra anions balance (two H₂O in an oxide). Restraints kept it within 21 Å, the anions apart, and each hydrogen on an anion near its face. That potential, with D3's dispersion, laid the sheet on the film and set the stack's height. Then r²SCAN+rVV10 relaxed its atoms for up to about eight steps at Γ, and r²SCAN at one other k-point lined up the sheet and the film's middle by the potentials at their atoms. The insulator's edges are medians over 6 cells of the glass alone, which PET-MAD quenched and r²SCAN relaxed. They are from PBE0 with 1/ε∞ of exact exchange, in one snapshot of PET-MAD's zero-point and 300 K vibrations. The sheet is cut from the 2H crystal, as r²SCAN+rVV10 relaxes that. Its edges are the free sheet's in HSE06, each moved as spin–orbit coupling moves r²SCAN's. The code is our DFT code, but for the crystal, the spin–orbit shifts and the glass's ε∞, which are VASP's.", "check_against_measurements": {"summary": "This method failed its check, against 20 barriers for holes by photoemission on MoS₂ and WS₂ of one or more layers. A change of insulator was 1.31 eV off (root mean square), where 0.5 was allowed and predicting no change gives 1.28. The values were 1.0 eV off, and the worst, one each of TiO₂ and ZnO, 2.5 eV. Three changes of channel on silica were 0.95 eV off, against 0.57. Six conduction edges by internal photoemission were from 0.4 eV too low to 1.4 eV too high. These figures are from before hydrogen was tethered to the anions in the melt. The channel's gap, which the barrier for electrons subtracts, is unchecked, as are the density, the permittivity and the bonds.", "properties": {}}, "caveats": ["The barriers rest on the dipoles of the film's faces, which the potential and the assumed amount of hydrogen set, and the standard errors leave that out. The potential feels no long-range field, and nothing keeps a film unpolarised. So a stack's barriers are for the film's middle, between faces whose own can differ by 2 eV. An insulator that is grown on a sheet may meet it quite differently, and its screening of the sheet's gap isn't included.", "A stack has a gap if r²SCAN gives it over 0.3 eV at its one k-point. The others are averaged in, and the mean is unsound if they are the majority.", "By our own rule, a cell is partly crystallised if its cations' strongest Bragg peak is over half a perfect crystal's. Glassy ones have 0.15 to 0.4 of it, and some lie between.", "The hybrid's gaps of these glasses can miss those of real films by about 2 eV either way. Silica's is 9.9 eV against a measured 8.9 (Afanas'ev and Stesmans, 2000).", "The quick quench leaves defects in some films, such as molecules of water, or silicon with under four anions."], "this_stack": {"electron_barrier_ev": 0.018, "hole_barrier_ev": 3.628, "r2scan_gap_at_one_k_point_ev": 0.58}, "mean_of_all_stacks": {"electron_barrier_ev": 0.142, "hole_barrier_ev": 3.504, "percent_with_a_gap": 100.0}, "partly_crystallised": false, "strongest_bragg_peak_of_the_cations": 0.181, "closest_pair_across_without_hydrogen": {"atoms": "Te–O", "angstrom": 3.04}, "hydrogens_on_no_anion": 0, "oxygens_with_two_or_more_hydrogens": 0, "quench_ps": 15.0, "structure_from_learned_potential": {"lattice_angstrom": [[12.271, 0.0, 0.0], [-6.135, 10.627, 0.0], [0.0, 0.0, 26.861]], "sites_fractional": [["Mo", 0.1734, 0.6626, 0.0704], ["Te", 0.8385, 0.3283, 0.0027], ["Te", 0.8384, 0.3286, 0.1367], ["Mo", 0.3388, 0.9964, 0.0681], ["Te", 0.0073, 0.6603, 0.0038], ["Te", 0.0052, 0.664, 0.1364], ["Mo", 0.1723, 0.1623, 0.0678], ["Te", 0.84, 0.8298, 0.0013], ["Te", 0.8414, 0.8324, 0.1344], ["Mo", 0.3393, 0.4959, 0.0691], ["Te", 0.0062, 0.1639, 0.001], ["Te", 0.0061, 0.1616, 0.1354], ["Mo", 0.5064, 0.83, 0.0692], ["Te", 0.1719, 0.4961, 0.0028], ["Te", 0.1727, 0.4952, 0.1365], ["Mo", 0.506, 0.3299, 0.0684], ["Te", 0.1721, 0.9956, 0.0005], ["Te", 0.1732, 0.9969, 0.1346], ["Mo", 0.674, 0.6637, 0.0688], ["Te", 0.3393, 0.3299, 0.0013], ["Te", 0.3386, 0.3281, 0.1352], ["Mo", 0.84, 0.9975, 0.0679], ["Te", 0.5061, 0.6628, 0.0024], ["Te", 0.5076, 0.6632, 0.1358], ["Mo", 0.6725, 0.1628, 0.0693], ["Te", 0.3383, 0.8277, 0.0024], ["Te", 0.3405, 0.8316, 0.1361], ["Mo", 0.8389, 0.495, 0.0699], ["Te", 0.5065, 0.1631, 0.0018], ["Te", 0.5049, 0.163, 0.1354], ["Mo", 0.0068, 0.8304, 0.0682], ["Te", 0.6744, 0.4966, 0.0021], ["Te", 0.6718, 0.4963, 0.1357], ["Mo", 0.0053, 0.329, 0.0694], ["Te", 0.6718, 0.9964, 0.0019], ["Te", 0.6738, 0.9964, 0.1358], ["Ga", 0.3952, 0.4272, 0.555], ["O", 0.8249, 0.0099, 0.5589], ["Ti", 0.4167, 0.9862, 0.7263], ["O", 0.9989, 0.6311, 0.5163], ["Ga", 0.3342, 0.3578, 0.4379], ["O", 0.5087, 0.1326, 0.5449], ["Ti", 0.1269, 0.1894, 0.6135], ["O", 0.0461, 0.8759, 0.3531], ["O", 0.2106, 0.5871, 0.6942], ["O", 0.1695, 0.6048, 0.4446], ["Ti", 0.2782, 0.4674, 0.6927], ["O", 0.5276, 0.0685, 0.6496], ["O", 0.1839, 0.2607, 0.4731], ["O", 0.0926, 0.9698, 0.2509], ["O", 0.46, 0.6003, 0.6903], ["O", 0.2414, 0.8577, 0.2989], ["O", 0.9548, 0.1643, 0.3051], ["O", 0.4216, 0.5111, 0.3156], ["O", 0.4311, 0.0945, 0.417], ["Ti", 0.9156, 0.9255, 0.545], ["Ti", 0.8594, 0.3396, 0.6744], ["O", 0.7892, 0.2328, 0.8173], ["O", 0.2872, 0.0138, 0.6047], ["O", 0.9653, 0.9859, 0.8755], ["Ti", 0.6837, 0.3122, 0.3063], ["Ga", 0.7866, 0.6247, 0.2754], ["O", 0.9176, 0.9854, 0.3805], ["O", 0.8036, 0.1382, 0.3739], ["O", 0.1024, 0.6096, 0.3382], ["O", 0.6096, 0.8861, 0.66], ["Ti", 0.0063, 0.6695, 0.583], ["O", 0.5415, 0.9388, 0.3819], ["O", 0.9616, 0.689, 0.282], ["Ti", 0.7367, 0.1471, 0.7571], ["O", 0.3734, 0.3655, 0.702], ["O", 0.2229, 0.1808, 0.8795], ["Ti", 0.8816, 0.4026, 0.8273], ["O", 0.0314, 0.4485, 0.7926], ["Ti", 0.1191, 0.1081, 0.826], ["O", 0.6414, 0.23, 0.3696], ["O", 0.6163, 0.4053, 0.6854], ["O", 0.5901, 0.3014, 0.4642], ["Ti", 0.9536, 0.281, 0.3467], ["O", 0.6817, 0.8927, 0.3122], ["O", 0.7314, 0.686, 0.2272], ["Ga", 0.6503, 0.1, 0.4013], ["O", 0.7779, 0.7762, 0.5183], ["O", 0.2498, 0.8624, 0.4985], ["O", 0.288, 0.4726, 0.4157], ["O", 0.7071, 0.2553, 0.7184], ["O", 0.3042, 0.1102, 0.5047], ["Ti", 0.8421, 0.7222, 0.6643], ["O", 0.1958, 0.3925, 0.7458], ["Ti", 0.1374, 0.7289, 0.4652], ["O", 0.3232, 0.5295, 0.5605], ["Ti", 0.5759, 0.2245, 0.6695], ["O", 0.0865, 0.0542, 0.5657], ["O", 0.8154, 0.7604, 0.4278], ["O", 0.5659, 0.705, 0.5905], ["Ti", 0.0947, 0.8546, 0.2938], ["O", 0.0535, 0.2482, 0.5671], ["Ga", 0.0375, 0.3014, 0.7706], ["Ti", 0.6723, 0.7809, 0.4598], ["Ti", 0.1512, 0.9449, 0.6487], ["Ga", 0.6071, 0.4427, 0.5008], ["O", 0.3619, 0.7002, 0.3438], ["O", 0.8698, 0.557, 0.3781], ["O", 0.5595, 0.9173, 0.5558], ["O", 0.8635, 0.6856, 0.7258], ["O", 0.7851, 0.0247, 0.7398], ["Ga", 0.8282, 0.022, 0.3361], ["Ti", 0.6668, 0.4449, 0.6117], ["O", 0.8748, 0.3622, 0.3204], ["Ti", 0.5964, 0.7284, 0.6552], ["O", 0.1141, 0.5833, 0.5957], ["O", 0.9602, 0.3479, 0.6175], ["O", 0.981, 0.8682, 0.6451], ["O", 0.0293, 0.1852, 0.8129], ["O", 0.1958, 0.374, 0.638], ["O", 0.7734, 0.1271, 0.6465], ["Ti", 0.8866, 0.1796, 0.5938], ["O", 0.7773, 0.4688, 0.2759], ["O", 0.631, 0.1928, 0.2585], ["Ti", 0.2902, 0.9904, 0.4474], ["Ti", 0.1375, 0.446, 0.451], ["Ga", 0.4958, 0.9173, 0.6246], ["O", 0.7694, 0.1853, 0.5477], ["Ga", 0.5393, 0.4829, 0.3389], ["O", 0.3639, 0.8521, 0.6834], ["O", 0.5926, 0.7347, 0.3989], ["O", 0.1989, 0.9341, 0.7112], ["O", 0.3688, 0.2706, 0.3934], ["Ga", 0.3019, 0.5244, 0.3486], ["O", 0.5854, 0.4675, 0.4043], ["O", 0.1282, 0.7762, 0.6303], ["O", 0.1444, 0.4005, 0.3231], ["O", 0.7318, 0.3342, 0.6324], ["O", 0.5512, 0.338, 0.3237], ["Ti", 0.5464, 0.8121, 0.354], ["O", 0.5679, 0.0309, 0.7533], ["O", 0.0842, 0.9231, 0.8159], ["O", 0.3664, 0.7622, 0.5988], ["O", 0.0153, 0.3483, 0.4101], ["O", 0.5663, 0.4836, 0.5689], ["Ga", 0.2363, 0.7113, 0.645], ["O", 0.9118, 0.2613, 0.7253], ["O", 0.1615, 0.0275, 0.4337], ["Ti", 0.5405, 0.49, 0.7057], ["O", 0.9722, 0.7969, 0.5541], ["O", 0.6031, 0.5385, 0.7672], ["O", 0.7223, 0.9416, 0.4652], ["O", 0.9453, 0.4947, 0.6962], ["O", 0.2265, 0.1569, 0.7758], ["Ga", 0.9475, 0.8318, 0.8578], ["O", 0.6544, 0.1136, 0.4694], ["Ti", 0.1659, 0.8648, 0.774], ["Ti", 0.5166, 0.2711, 0.3988], ["O", 0.7569, 0.5608, 0.474], ["O", 0.1892, 0.1203, 0.6639], ["O", 0.7035, 0.6233, 0.3321], ["Ti", 0.9419, 0.5433, 0.3241], ["O", 0.6592, 0.6066, 0.655], ["O", 0.9263, 0.4543, 0.8913], ["Ti", 0.694, 0.0195, 0.5187], ["Ti", 0.1544, 0.1119, 0.4961], ["O", 0.2966, 0.2625, 0.5751], ["Ga", 0.3035, 0.1942, 0.7159], ["Ti", 0.1206, 0.4387, 0.5806], ["O", 0.431, 0.1533, 0.7153], ["Ti", 0.6507, 0.2341, 0.5164], ["Ti", 0.4485, 0.7057, 0.5525], ["O", 0.2359, 0.8369, 0.4075], ["O", 0.5192, 0.7108, 0.4936], ["Ga", 0.7524, 0.598, 0.3984], ["Ga", 0.2478, 0.76, 0.3498], ["Ti", 0.7945, 0.002, 0.6762], ["O", 0.9617, 0.1022, 0.6426], ["O", 0.8033, 0.7229, 0.826], ["Ti", 0.8881, 0.7104, 0.4926], ["O", 0.7721, 0.8317, 0.6717], ["O", 0.0871, 0.4309, 0.5162], ["O", 0.8081, 0.487, 0.8045], ["Ti", 0.3782, 0.1532, 0.5719], ["O", 0.6993, 0.3905, 0.5474], ["O", 0.5012, 0.2712, 0.6161], ["O", 0.3298, 0.9285, 0.7855], ["O", 0.0957, 0.7, 0.7697], ["Ga", 0.0801, 0.563, 0.7382], ["O", 0.9781, 0.9789, 0.4836], ["O", 0.0161, 0.7751, 0.4467], ["Ti", 0.7704, 0.6049, 0.7818], ["Ti", 0.9876, 0.9106, 0.4095], ["O", 0.4464, 0.4255, 0.4898], ["O", 0.9727, 0.7344, 0.9015], ["O", 0.8492, 0.599, 0.616], ["H", 0.06, 0.0248, 0.2585], ["H", 0.1612, 0.3552, 0.2977], ["H", 0.7002, 0.7345, 0.2441], ["H", 0.5606, 0.1094, 0.2633], ["H", 0.9682, 0.5443, 0.8971], ["H", 0.3112, 0.2334, 0.8727], ["H", 0.8899, 0.6658, 0.9091], ["H", 0.8927, 0.9958, 0.8722]]}, "structure_after_r2scan": {"lattice_angstrom": [[12.271, 0.0, 0.0], [-6.135, 10.627, 0.0], [0.0, 0.0, 26.861]], "sites_fractional": [["Mo", 0.2185, 0.6289, 0.0728], ["Te", 0.8834, 0.2964, 0.0059], ["Te", 0.8832, 0.2963, 0.1405], ["Mo", 0.3815, 0.9614, 0.0716], ["Te", 0.0506, 0.6276, 0.0066], ["Te", 0.051, 0.6302, 0.1393], ["Mo", 0.2174, 0.1286, 0.0724], ["Te", 0.8829, 0.7976, 0.0068], ["Te", 0.8869, 0.7977, 0.1386], ["Mo", 0.3813, 0.4615, 0.0722], ["Te", 0.0505, 0.1311, 0.006], ["Te", 0.0513, 0.1306, 0.1396], ["Mo", 0.5509, 0.7977, 0.0724], ["Te", 0.2158, 0.4622, 0.0052], ["Te", 0.2173, 0.4631, 0.1402], ["Mo", 0.5507, 0.2988, 0.0726], ["Te", 0.217, 0.9635, 0.0041], ["Te", 0.2179, 0.9626, 0.1394], ["Mo", 0.7165, 0.6293, 0.073], ["Te", 0.3833, 0.2959, 0.0053], ["Te", 0.383, 0.2962, 0.1395], ["Mo", 0.8835, 0.9646, 0.073], ["Te", 0.5499, 0.6295, 0.0059], ["Te", 0.5479, 0.6286, 0.1389], ["Mo", 0.7184, 0.1294, 0.073], ["Te", 0.3836, 0.7955, 0.0052], ["Te", 0.384, 0.797, 0.1394], ["Mo", 0.8816, 0.4616, 0.0732], ["Te", 0.5513, 0.1308, 0.0061], ["Te", 0.5485, 0.1287, 0.1379], ["Mo", 0.0531, 0.7981, 0.0719], ["Te", 0.7175, 0.4641, 0.0055], ["Te", 0.7163, 0.4641, 0.1403], ["Mo", 0.0503, 0.2979, 0.073], ["Te", 0.7178, 0.9641, 0.0055], ["Te", 0.7169, 0.9624, 0.1404], ["Ga", 0.3859, 0.436, 0.5545], ["O", 0.8153, 0.0181, 0.5575], ["Ti", 0.406, 0.9924, 0.7267], ["O", 0.9892, 0.6401, 0.5153], ["Ga", 0.3231, 0.3668, 0.4369], ["O", 0.4991, 0.1397, 0.5438], ["Ti", 0.1186, 0.1981, 0.6122], ["O", 0.0326, 0.879, 0.3517], ["O", 0.2022, 0.5927, 0.6934], ["O", 0.1569, 0.6122, 0.441], ["Ti", 0.2686, 0.4725, 0.6927], ["O", 0.5196, 0.0766, 0.647], ["O", 0.1731, 0.2678, 0.4721], ["O", 0.0853, 0.979, 0.2486], ["O", 0.4496, 0.6058, 0.6898], ["O", 0.2293, 0.8659, 0.2976], ["O", 0.941, 0.1742, 0.3039], ["O", 0.4097, 0.5179, 0.3155], ["O", 0.4228, 0.1025, 0.416], ["Ti", 0.906, 0.9327, 0.5441], ["Ti", 0.8509, 0.3467, 0.6741], ["O", 0.7784, 0.2366, 0.8155], ["O", 0.2772, 0.0205, 0.6034], ["O", 0.9587, 0.9811, 0.8763], ["Ti", 0.6729, 0.3199, 0.3062], ["Ga", 0.7749, 0.6369, 0.2739], ["O", 0.907, 0.9955, 0.3789], ["O", 0.7907, 0.1462, 0.3733], ["O", 0.0897, 0.6164, 0.3356], ["O", 0.5996, 0.8927, 0.6588], ["Ti", 0.9966, 0.6746, 0.5824], ["O", 0.5301, 0.9463, 0.3826], ["O", 0.9493, 0.6976, 0.2803], ["Ti", 0.7277, 0.153, 0.7558], ["O", 0.3637, 0.3711, 0.7025], ["O", 0.2102, 0.1855, 0.8771], ["Ti", 0.8706, 0.407, 0.8268], ["O", 0.0222, 0.4521, 0.7924], ["Ti", 0.1047, 0.1069, 0.8255], ["O", 0.6349, 0.2446, 0.3714], ["O", 0.6055, 0.4105, 0.6843], ["O", 0.5779, 0.3093, 0.4643], ["Ti", 0.9404, 0.2897, 0.3454], ["O", 0.6695, 0.8989, 0.3122], ["O", 0.7248, 0.7153, 0.2318], ["Ga", 0.6375, 0.1092, 0.4003], ["O", 0.7681, 0.7855, 0.5171], ["O", 0.241, 0.8698, 0.4968], ["O", 0.2744, 0.4795, 0.4141], ["O", 0.6976, 0.2614, 0.7172], ["O", 0.292, 0.116, 0.5036], ["Ti", 0.8325, 0.7292, 0.664], ["O", 0.1842, 0.3954, 0.7451], ["Ti", 0.1278, 0.7377, 0.4633], ["O", 0.3132, 0.5374, 0.5604], ["Ti", 0.5668, 0.2303, 0.6685], ["O", 0.077, 0.0643, 0.5633], ["O", 0.8054, 0.7688, 0.4263], ["O", 0.5561, 0.7099, 0.5899], ["Ti", 0.0829, 0.8627, 0.2912], ["O", 0.0454, 0.2585, 0.5659], ["Ga", 0.0264, 0.3041, 0.7712], ["Ti", 0.6628, 0.7884, 0.4582], ["Ti", 0.1413, 0.9514, 0.6478], ["Ga", 0.596, 0.4511, 0.5001], ["O", 0.3496, 0.708, 0.343], ["O", 0.8611, 0.567, 0.378], ["O", 0.5487, 0.9219, 0.5548], ["O", 0.8573, 0.6969, 0.7255], ["O", 0.7758, 0.0304, 0.7379], ["Ga", 0.8155, 0.0311, 0.335], ["Ti", 0.6561, 0.4495, 0.611], ["O", 0.8612, 0.371, 0.3196], ["Ti", 0.5857, 0.7344, 0.6546], ["O", 0.1019, 0.5895, 0.5953], ["O", 0.951, 0.3549, 0.6168], ["O", 0.9714, 0.8761, 0.6443], ["O", 0.0149, 0.184, 0.8116], ["O", 0.1873, 0.3805, 0.6373], ["O", 0.7636, 0.1339, 0.6454], ["Ti", 0.8773, 0.188, 0.5927], ["O", 0.7631, 0.4795, 0.277], ["O", 0.6226, 0.1933, 0.2639], ["Ti", 0.28, 0.9975, 0.4449], ["Ti", 0.1253, 0.4541, 0.4492], ["Ga", 0.4842, 0.9231, 0.624], ["O", 0.7602, 0.192, 0.5464], ["Ga", 0.5286, 0.4905, 0.3379], ["O", 0.353, 0.8603, 0.6822], ["O", 0.5805, 0.7423, 0.398], ["O", 0.186, 0.939, 0.7103], ["O", 0.3564, 0.2767, 0.3935], ["Ga", 0.2892, 0.5327, 0.3468], ["O", 0.5745, 0.4751, 0.4041], ["O", 0.1194, 0.7836, 0.6289], ["O", 0.1315, 0.4092, 0.3219], ["O", 0.7232, 0.3415, 0.6317], ["O", 0.5385, 0.3447, 0.3237], ["Ti", 0.534, 0.8208, 0.3533], ["O", 0.5582, 0.0361, 0.7519], ["O", 0.0713, 0.9227, 0.8154], ["O", 0.3558, 0.767, 0.5984], ["O", 0.0008, 0.3545, 0.4097], ["O", 0.557, 0.491, 0.5679], ["Ga", 0.2258, 0.7173, 0.6447], ["O", 0.9033, 0.2678, 0.7243], ["O", 0.1518, 0.0361, 0.4311], ["Ti", 0.5316, 0.4967, 0.7057], ["O", 0.9606, 0.8045, 0.5535], ["O", 0.5959, 0.5453, 0.7667], ["O", 0.7122, 0.9494, 0.4637], ["O", 0.9385, 0.5022, 0.6953], ["O", 0.2103, 0.1527, 0.774], ["Ga", 0.9429, 0.827, 0.8612], ["O", 0.6436, 0.1211, 0.4687], ["Ti", 0.1548, 0.8698, 0.7734], ["Ti", 0.5064, 0.2814, 0.3979], ["O", 0.7462, 0.5699, 0.4738], ["O", 0.1808, 0.128, 0.6624], ["O", 0.6916, 0.6307, 0.3321], ["Ti", 0.9282, 0.5523, 0.3225], ["O", 0.6492, 0.6131, 0.6552], ["O", 0.9085, 0.4594, 0.8899], ["Ti", 0.6837, 0.0257, 0.5174], ["Ti", 0.1428, 0.1174, 0.4934], ["O", 0.2892, 0.271, 0.5748], ["Ga", 0.2926, 0.1991, 0.7157], ["Ti", 0.1136, 0.4465, 0.5794], ["O", 0.4204, 0.1579, 0.7142], ["Ti", 0.6407, 0.2417, 0.5151], ["Ti", 0.4407, 0.7149, 0.5516], ["O", 0.2244, 0.8453, 0.4055], ["O", 0.5109, 0.7171, 0.4932], ["Ga", 0.7419, 0.6061, 0.3972], ["Ga", 0.2342, 0.7667, 0.3474], ["Ti", 0.7855, 0.0085, 0.6745], ["O", 0.953, 0.1095, 0.6407], ["O", 0.7985, 0.7233, 0.8275], ["Ti", 0.8791, 0.7192, 0.4919], ["O", 0.7618, 0.8382, 0.67], ["O", 0.0804, 0.4424, 0.5151], ["O", 0.8019, 0.4911, 0.7995], ["Ti", 0.3677, 0.1599, 0.5703], ["O", 0.6891, 0.3975, 0.5471], ["O", 0.4928, 0.2782, 0.6148], ["O", 0.3194, 0.9359, 0.7851], ["O", 0.0889, 0.7057, 0.7683], ["Ga", 0.0716, 0.5662, 0.7384], ["O", 0.9673, 0.9836, 0.482], ["O", 0.0073, 0.7854, 0.4461], ["Ti", 0.7634, 0.6113, 0.7813], ["Ti", 0.9768, 0.9188, 0.4071], ["O", 0.4346, 0.4335, 0.489], ["O", 0.9841, 0.7273, 0.896], ["O", 0.8403, 0.6068, 0.616], ["H", 0.0529, 0.0357, 0.2526], ["H", 0.1457, 0.3647, 0.2952], ["H", 0.6839, 0.7511, 0.2513], ["H", 0.57, 0.1514, 0.2353], ["H", 0.9391, 0.5493, 0.8953], ["H", 0.2994, 0.2389, 0.8723], ["H", 0.9528, 0.7168, 0.9297], ["H", 0.8904, 0.992, 0.8874]]}, "definitions": "The barrier for holes is the channel's valence edge less the insulator's, and that for electrons is the insulator's conduction edge less the channel's. By our own rule, the glass's valence edge passes over one filled level for every 20 anions, which in oxides usually puts it 0.2 to 0.7 eV under the highest, and with nitrogen can put it further. Its conduction edge passes over up to as many empty levels that are spread over fewer than ten atoms.", "run_times": ["r²SCAN and HSE06 on the channel in our DFT code, 2 runs (3 to 12 atoms): 17 to 235 s each on 16 vCPUs (AMD EPYC, Intel Xeon).", "melt, quench and vibrations of the glass with PET-MAD, 6 runs (114 atoms): 1,503 to 3,183 s each on 4 vCPUs (AMD EPYC, Intel Xeon).", "r²SCAN relaxation of the glass in our DFT code, 6 runs (114 atoms): 190 to 636 s each on 16 vCPUs (AMD EPYC).", "levels of the glass in our DFT code, once with HSE06 and twice with dielectric-dependent PBE0, 6 runs (114 atoms): 344 to 808 s each on 16 vCPUs (AMD EPYC).", "melt and quench of the film with PET-MAD, 16 runs (163 atoms): 2,691 to 2,985 s each on 4 vCPUs (AMD EPYC).", "relaxation of the sheet on the film with PET-MAD and D3, 16 runs (199 atoms): 531 to 1,310 s each on 4 vCPUs (AMD EPYC, Intel Xeon).", "r²SCAN+rVV10 relaxation of the stack in our DFT code, 16 runs (199 atoms): 141 to 781 s each on 16 vCPUs (AMD EPYC, Intel Xeon)."]}